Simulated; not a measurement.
{"formula": "In3AlSb4", "space_group": "P-43m", "property": "point defect", "of": {"defect": "interstitial Sb"}, "method": {"name": "HSE06 supercell at one k-point, with the atoms held where r²SCAN+rVV10 left them after a search in PBEsol, and corrected for its size", "program": "VASP 6.6.1, with our DFT code for the band gap and the permittivities, and pydefect 0.10.1 for the correction", "known_error": "This sort of defect wasn't checked systematically, but donors' levels deeper than 0.1 eV were 0.3 eV from measured ones on average, and anion vacancies' 0.5 eV."}, "notes": ["Charges from +3 to −3 were calculated, in a supercell of 48 atoms whose images lie 11.1 Å apart. There, at one mean-value k-point, away from Γ, VASP relaxed 26 defect structures with PBEsol, and then, with r²SCAN+rVV10, the best at each charge that the defect held. A relaxation stops, often at its first step in the second functional, once it is predicted to gain under 4 meV more in the first or 8 meV in the second, and that gain is counted. One that runs out of steps may have up to 50 meV left. The size correction (after Kumagai and Oba) uses a static permittivity of 15.2.", "Each charge's spin was chosen in PBEsol, at a k-point that splits degenerate levels, so a higher one may be the true one. Only its likeliest places were calculated, so a lower one may have been missed. Only the nearest neighbours are listed, so longer bonds may be left out.", "The remaining notes are on the crystal's structure and ground state.", "Without spin–orbit coupling, a narrow gap in r²SCAN+rVV10 of a compound of Sb, Te, Hg or Tl can be too wide as well as too narrow.", "With spin–orbit coupling a gap in r²SCAN+rVV10 is usually too narrow, so it needn't be nearer the real one than the gap without."], "values": {"host_band_gap_eV": 0.84, "stable_charges": [1, 0], "transition_levels": [{"charges": "+1/0", "above_valence_band_eV": 0.67, "below_conduction_band_eV": 0.17}]}, "structure": {"cell": {"a": 6.427}, "sites": [["In", "3c", 0, 0.5, 0.5], ["Al", "1a", 0, 0, 0], ["Sb", "4e", 0.2415, 0.2415, 0.2415]], "relaxed_in": "r²SCAN+rVV10", "starting_structure": "an ordered model of a disordered alloy, made by putting other elements into a structure from the Materials Project or the Crystallography Open Database and relaxing it with the learned potential PET-OMat"}, "ground_state": {"method": "r²SCAN+rVV10", "program": "our DFT code", "energy_above_hull_meV_per_atom": 6, "magnetic_order": "none"}, "notes_on_the_results": {"notes": ["VASP then ran HSE06 on five of the defect's structures and on the perfect cell, with the atoms held. Those are the states that were stable in r²SCAN or might become so, and the hybrid hasn't tested any other charge. The valence-band top is the perfect cell's highest level, moved by r²SCAN's step from its k-point to the true top, and the gap of 0.8 eV is HSE06's by our DFT code. These values leave out spin–orbit coupling, which narrows the ground state's gap by 0.21 eV.", "As the Fermi level rises through the gap, the defect's charge goes from +1 to 0. (+1/0) lies 0.67 eV above the valence-band top and 0.17 eV below the conduction-band bottom. No negative state was found to be stable in the gap (though the crossing (0/−1) lies only 0.06 eV inside the conduction band).", "Counting from the valence-band top, the study from r²SCAN+rVV10's energies, in the same gap, has (+1/0) at 0.49 eV; (0/−1) at 0.79 eV.", "At a charge of 0, with one unpaired electron and 64% of the atoms' spin on two Sb, it has 3 In at 2.75 to 2.96 Å and 1 Sb at 2.83 Å, and one Sb atom has moved 1.5 Å away from it. At a charge of +1, it has 1 In at 2.71 Å and 2 Sb at 2.82 Å, and one In atom has moved 1.2 Å away from it.", "The remaining notes are on the crystal's structure and ground state.", "Another structure of this formula, one built by analogy with a form of In₃GaSb₄, in space group I-42m, lies 5 meV per atom below the crystal."]}, "run_times": {"this_property": ["Our DFT code, r²SCAN single point, 2 runs (8 atoms): 11 s (32 k-points) and 18 s (128 k-points) on 4 vCPUs (Intel Xeon).", "Our DFT code, r²SCAN single point with band energies, 3 runs (8 atoms, 5×5×5 k-mesh): from 14 s (bands at 4 k-points) to 20 s (bands at 36 k-points) on 4 vCPUs (Intel Xeon), summing to 49 s.", "Our DFT code, HSE06 single point with band energies (8 atoms, 54 k-points, bands at 2 k-points): 29 s on 16 vCPUs (AMD EPYC).", "Our DFT code, r²SCAN DFPT Γ-point phonons, permittivity and Born charges with their ground state (8 atoms, 128 k-points, 128-point k-mesh for the density and further k-points of its own for the field's response): 39 s on 16 vCPUs (AMD EPYC).", "pydefect, finite-size charge corrections, 34 runs: 2 to 5 s each on 4 vCPUs (Intel Xeon), summing to 78 s.", "Its runs, timed or not, include those on the perfect crystal, and the semilocal search for the defect's structures."]}}